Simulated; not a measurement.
{"material": "amorphous SiO₂/largely crystalline HfO₂ with an oxide layer of 75% Pr and 25% P", "family": "dipole layers between amorphous silica and largely crystalline hafnia", "design": {"dopant": "Pr", "codopant": "P", "share": 25}, "added_cations_1e14_per_cm2": {"P": 1.81, "Pr": 5.44}, "method": "Learned potentials made this structure. NEP89 quenched the two films, and PET-MAD relaxed them, and then, with every mass set to 25 u, melted the middle of the stack at 5000 K, held it at 3200 K for 4.5 ps, cooled it to 1400 K in 9 ps and then to 100 K, and relaxed it. r²SCAN in our DFT code at 500 eV (PAW, Γ point, dipole correction) then relaxed it for up to 12 steps, towards 0.12 eV/Å. Atoms tagged 0 stayed where the potentials put them, and those tagged 2 moved as one body. The undoped stacks' and crystalline oxides' values were calculated beforehand in our DFT code, with the same PAW files. A threshold shift is the vacuum step of a blank, which is the same stack with a layer of HfO₂, less this stack's. The learned potential is poor for open 4f shells, so it melted La in place of Pr, and only the DFT relaxation tells the two apart. There Pr is trivalent, with its 4f electrons held in the core, so their levels are left out of the gap. In trials with P alone, no chain of bonds joined the silica to the hafnia in 3 of 16 cells. The shift of such a cell is that of two separate faces with the oxide between them, and not of a bonded gate stack.", "check_against_measurements": "This method missed its check: for six elements, differences between mean shifts were 0.32 V off, where 0.25 was allowed and predicting no change gives 0.44. That supports a large change's direction, and not its size. The other quantities are unchecked. No measured shift was compared for P. No measured shift was compared for Pr.", "limits": "There is no silicon channel, gate metal or fixed charge, and the layer was put at the interface by hand. The potentials have no explicit long-range electrostatics. PET-MAD's energies favour large dipoles more than r²SCAN's do, so it probably exaggerates differences between layers. The slab's free faces can set its gap. The melt's height is fixed by an assumed volume for each oxide, which the added thickness mostly repeats.", "note": "This is one small glass. Its step scatters from glass to glass by 0.6 to 1.2 V, depending on the layer, so only the mean of many is a prediction. A state's shares are as our DFT code divides it among the atoms, and another division would give other shares.", "caution": "Some of these results are doubtful; see the notes after them.", "zero_of_the_shifts": "The blank only adds HfO₂ to HfO₂, which should shift nothing, yet its vacuum step lies 0.26 ± 0.05 V from that of the stack with no layer, for an unknown cause. So the zero of these shifts is unsure by about that much, and those from the blank were mostly more negative than the measured ones.", "threshold_shift_of_all_cells_V": {"mean": -0.484, "standard_error": 0.085, "cells": 127, "mean_from_the_stack_with_no_layer": -0.223}, "r2SCAN": {"vacuum_step_hafnia_less_silica_eV": 0.065, "slab_gap_eV": 3.588, "highest_filled_state_shares": {"O": 0.95, "Si": 0.0, "Hf": 0.04, "Pr": 0.0, "P": 0.0}, "lowest_empty_state_shares": {"O": 0.59, "Si": 0.41, "Hf": 0.0, "Pr": 0.0, "P": 0.0}, "threshold_shift_V": -1.331, "largest_force_left_eV_per_angstrom": 0.081, "dopants": {"P": {"effective_coordination_number": 3.96, "oxygen_bond_angstrom": 1.54, "share_of_its_oxygens_on_Si": 0.0, "share_of_its_oxygens_on_Hf": 0.75}, "Pr": {"effective_coordination_number": 5.65, "oxygen_bond_angstrom": 2.406, "share_of_its_oxygens_on_Si": 0.37, "share_of_its_oxygens_on_Hf": 0.56}}, "Si_O_Si_bridges": 43, "oxygens_on_one_Si": 9, "O_O_bonds": 0}, "structure_from_the_learned_potentials": {"cell_angstrom": [10.5, 10.5, 30.0], "elements": "O O Si O O O O O O Si Si O Si Si Si O O O Si O O O Si O O O Si Si O O Si O O O Si O Si O O Si O O O O O Si O Si O Si Si O O Si Si Si O O O O O Si O O O O Si Si O O O O Hf O O Hf Hf O O Hf O O O Hf O O O O O O O O O Hf O O O Hf Hf O O Hf O Hf O O Hf O Hf O Hf O O O Hf O Hf Hf O O O O O Hf Hf O Hf Hf Hf Hf O O O O O O Hf O O O O Hf O O O O O O Pr O O Pr O P O O O O O Pr Pr Pr Pr O O P", "tags": "0111101110000010111110111110000101101110001000100110001101101110110101012112212111112221121122221122211112222121211112222211211211111122112222221111111111111111111111", "positions_angstrom": [[4.499, 5.243, 8.252], [10.167, 2.532, 9.974], [5.824, 4.935, 13.749], [10.143, 9.408, 15.455], [0.882, 0.06, 10.321], [5.368, 9.921, 8.082], [5.823, 6.111, 14.838], [7.654, 2.457, 11.98], [10.045, 6.736, 10.874], [0.792, 3.009, 8.903], [7.914, 2.068, 6.628], [8.447, 5.785, 8.762], [2.76, 0.124, 5.888], [0.438, 2.083, 6.118], [8.644, 6.108, 10.369], [2.792, 8.955, 5.475], [1.81, 3.377, 12.261], [7.426, 7.091, 10.813], [0.335, 7.379, 12.224], [7.438, 4.488, 13.672], [8.662, 0.673, 16.752], [0.823, 3.657, 5.733], [2.157, 9.752, 11.039], [6.237, 1.085, 10.074], [5.214, 10.017, 14.321], [6.743, 0.15, 12.424], [0.571, 2.732, 13.114], [3.788, 9.513, 8.276], [1.086, 4.467, 8.184], [6.609, 2.054, 5.623], [2.963, 7.455, 6.305], [5.809, 8.226, 12.518], [4.731, 3.863, 5.998], [4.941, 3.649, 14.042], [4.141, 5.787, 9.687], [4.02, 1.155, 5.47], [2.874, 3.402, 11.014], [1.532, 8.301, 11.552], [2.796, 0.081, 12.247], [8.201, 5.135, 7.305], [9.337, 1.757, 5.875], [6.716, 5.608, 6.736], [9.788, 3.768, 13.164], [8.079, 3.522, 7.332], [2.84, 0.066, 7.507], [6.01, 0.874, 8.498], [5.598, 5.6, 12.23], [5.057, 2.26, 6.156], [9.622, 5.495, 6.534], [8.302, 3.846, 12.475], [6.411, 9.43, 13.442], [3.342, 8.028, 7.782], [1.396, 0.926, 5.428], [5.08, 5.308, 6.723], [10.237, 1.078, 10.801], [5.993, 6.996, 11.534], [7.493, 1.018, 7.819], [2.187, 2.789, 9.696], [4.218, 2.724, 11.425], [1.676, 6.366, 6.322], [3.112, 5.034, 10.577], [9.227, 8.451, 14.56], [8.383, 4.718, 11.132], [4.261, 6.503, 5.925], [3.289, 9.533, 9.835], [8.748, 0.451, 10.671], [0.707, 5.04, 6.672], [7.36, 1.048, 11.249], [0.707, 1.94, 7.7], [0.996, 2.569, 14.646], [5.08, 1.998, 7.769], [7.661, 8.99, 14.369], [9.042, 4.757, 23.033], [7.04, 7.623, 18.577], [9.059, 10.372, 20.948], [3.79, 2.17, 24.139], [7.29, 2.171, 24.141], [0.54, 7.732, 18.743], [5.539, 6.119, 24.514], [1.971, 9.087, 19.089], [9.037, 2.421, 20.565], [3.837, 8.191, 18.9], [5.577, 7.545, 20.694], [5.624, 9.014, 19.244], [0.286, 8.893, 22.757], [9.043, 3.315, 24.563], [3.79, 8.893, 22.754], [2.313, 4.524, 16.85], [5.775, 9.674, 17.171], [3.794, 6.171, 22.555], [4.929, 4.852, 17.401], [9.01, 7.545, 20.362], [7.284, 8.892, 22.756], [9.035, 10.005, 23.04], [7.288, 6.173, 22.555], [9.036, 0.871, 24.513], [2.041, 7.639, 20.741], [9.107, 3.881, 18.955], [5.538, 10.009, 23.043], [7.294, 3.642, 22.747], [2.039, 3.312, 24.557], [0.193, 1.174, 20.407], [0.328, 10.429, 18.83], [0.289, 6.489, 20.424], [7.275, 10.391, 19.011], [0.29, 6.173, 22.554], [5.543, 4.759, 23.032], [5.539, 0.874, 24.52], [0.287, 7.416, 24.143], [5.412, 10.264, 20.866], [3.788, 7.417, 24.143], [5.695, 2.268, 20.656], [9.034, 8.561, 24.568], [5.482, 5.023, 20.763], [5.676, 3.702, 19.18], [1.864, 2.339, 20.646], [7.328, 6.424, 20.402], [0.288, 2.17, 24.137], [2.038, 6.117, 24.51], [3.792, 3.641, 22.745], [2.038, 0.87, 24.51], [0.286, 0.922, 22.554], [3.466, 6.654, 16.381], [7.451, 1.206, 20.545], [7.285, 7.417, 24.144], [7.298, 5.032, 18.877], [1.859, 3.762, 19.137], [2.038, 10.004, 23.038], [6.876, 0.878, 17.316], [3.718, 6.587, 20.508], [2.153, 10.348, 20.789], [0.264, 5.097, 18.959], [2.046, 5.042, 20.9], [0.168, 2.564, 18.666], [3.796, 0.922, 22.556], [2.038, 8.56, 24.566], [3.745, 1.401, 20.562], [3.599, 0.832, 15.978], [7.286, 0.923, 22.557], [0.29, 3.642, 22.743], [5.535, 8.564, 24.572], [2.042, 4.756, 23.032], [9.039, 6.119, 24.512], [5.541, 3.317, 24.558], [2.068, 9.501, 17.105], [0.003, 1.418, 12.369], [9.115, 7.024, 15.41], [3.114, 5.666, 18.758], [9.133, 8.875, 18.315], [2.425, 2.152, 17.638], [9.004, 5.04, 20.838], [7.237, 5.955, 16.574], [4.915, 7.033, 10.239], [3.49, 5.432, 17.248], [5.108, 2.184, 17.367], [3.788, 3.187, 19.47], [9.063, 4.471, 16.881], [7.334, 2.47, 18.637], [0.782, 6.292, 13.331], [3.924, 8.88, 15.982], [0.259, 5.168, 15.32], [0.543, 0.827, 16.446], [4.101, 1.584, 13.435], [3.895, 0.464, 18.638], [9.74, 8.326, 13.006], [3.735, 1.436, 17.373]]}, "structure_after_r2SCAN": {"cell_angstrom": [10.5, 10.5, 30.0], "elements": "O O Si O O O O O O Si Si O Si Si Si O O O Si O O O Si O O O Si Si O O Si O O O Si O Si O O Si O O O O O Si O Si O Si Si O O Si Si Si O O O O O Si O O O O Si Si O O O O Hf O O Hf Hf O O Hf O O O Hf O O O O O O O O O Hf O O O Hf Hf O O Hf O Hf O O Hf O Hf O Hf O O O Hf O Hf Hf O O O O O Hf Hf O Hf Hf Hf Hf O O O O O O Hf O O O O Hf O O O O O O Pr O O Pr O P O O O O O Pr Pr Pr Pr O O P", "tags": "0111101110000010111110111110000101101110001000100110001101101110110101012112212111112221121122221122211112222121211112222211211211111122112222221111111111111111111111", "positions_angstrom": [[4.499, 5.243, 8.252], [10.165, 2.592, 9.976], [5.706, 5.066, 13.487], [9.872, 9.536, 15.394], [0.892, 0.124, 10.268], [5.368, 9.921, 8.082], [5.682, 6.341, 14.443], [7.651, 2.535, 11.857], [10.031, 6.838, 10.788], [0.792, 3.009, 8.903], [7.914, 2.068, 6.628], [8.447, 5.785, 8.762], [2.76, 0.124, 5.888], [0.438, 2.083, 6.118], [8.625, 6.218, 10.317], [2.792, 8.955, 5.475], [1.831, 3.412, 12.172], [7.422, 7.254, 10.664], [0.34, 7.466, 12.12], [7.32, 4.569, 13.538], [8.46, 1.1, 16.154], [0.823, 3.657, 5.733], [2.156, 9.817, 10.996], [6.233, 1.078, 10.067], [5.152, 10.112, 14.055], [6.895, 0.202, 12.39], [0.531, 2.878, 12.995], [3.788, 9.513, 8.276], [1.086, 4.467, 8.184], [6.609, 2.054, 5.623], [2.963, 7.455, 6.305], [5.712, 8.361, 12.26], [4.731, 3.863, 5.998], [4.812, 3.811, 13.823], [4.135, 5.823, 9.67], [4.02, 1.155, 5.47], [2.885, 3.474, 10.922], [1.55, 8.359, 11.458], [2.74, 0.16, 12.211], [8.201, 5.135, 7.305], [9.337, 1.757, 5.875], [6.716, 5.608, 6.736], [9.745, 3.9, 12.98], [8.079, 3.522, 7.332], [2.84, 0.066, 7.507], [6.01, 0.874, 8.498], [5.575, 5.664, 11.911], [5.057, 2.26, 6.156], [9.622, 5.495, 6.534], [8.236, 3.944, 12.374], [6.363, 9.457, 13.266], [3.342, 8.028, 7.782], [1.396, 0.926, 5.428], [5.08, 5.308, 6.723], [10.254, 1.125, 10.777], [5.961, 7.12, 11.316], [7.493, 1.018, 7.819], [2.2, 2.781, 9.646], [4.274, 2.842, 11.233], [1.676, 6.366, 6.322], [3.032, 5.114, 10.507], [9.155, 8.526, 14.397], [8.291, 4.852, 11.07], [4.261, 6.503, 5.925], [3.309, 9.589, 9.827], [8.782, 0.495, 10.583], [0.707, 5.04, 6.672], [7.412, 1.094, 11.182], [0.707, 1.94, 7.7], [0.884, 2.827, 14.544], [5.08, 1.998, 7.769], [7.542, 8.868, 14.187], [8.89, 5.084, 22.541], [6.891, 7.872, 18.045], [8.903, 10.686, 20.487], [3.638, 2.497, 23.647], [7.138, 2.498, 23.649], [0.416, 7.97, 18.235], [5.387, 6.446, 24.022], [1.791, 9.356, 18.628], [8.889, 2.71, 20.094], [3.708, 8.508, 18.364], [5.451, 7.871, 20.2], [5.508, 9.329, 18.748], [0.134, 9.22, 22.265], [8.891, 3.642, 24.071], [3.638, 9.219, 22.262], [2.271, 4.673, 16.469], [5.668, 9.955, 16.714], [3.642, 6.498, 22.063], [4.831, 5.192, 16.966], [8.873, 7.835, 19.846], [7.132, 9.218, 22.264], [8.882, 10.332, 22.548], [7.136, 6.5, 22.063], [8.883, 1.198, 24.021], [1.906, 7.933, 20.252], [8.959, 4.134, 18.506], [5.386, 10.336, 22.551], [7.142, 3.969, 22.255], [1.887, 3.639, 24.064], [0.036, 1.457, 19.939], [0.125, 10.665, 18.388], [0.154, 6.759, 19.915], [7.194, 10.659, 18.515], [0.138, 6.5, 22.062], [5.39, 5.086, 22.54], [5.387, 1.201, 24.028], [0.135, 7.743, 23.651], [5.294, 10.585, 20.371], [3.636, 7.744, 23.651], [5.546, 2.586, 20.208], [8.882, 8.888, 24.076], [5.307, 5.35, 20.28], [5.535, 3.998, 18.742], [1.718, 2.626, 20.176], [7.2, 6.739, 19.914], [0.136, 2.496, 23.645], [1.886, 6.444, 24.018], [3.64, 3.968, 22.253], [1.886, 1.197, 24.018], [0.134, 1.249, 22.062], [3.225, 6.847, 15.861], [7.297, 1.483, 20.057], [7.133, 7.743, 23.652], [7.166, 5.3, 18.442], [1.725, 4.029, 18.677], [1.886, 10.331, 22.546], [6.733, 1.2, 16.848], [3.601, 6.912, 20.023], [2.01, 10.647, 20.296], [0.126, 5.358, 18.422], [1.88, 5.341, 20.401], [0.028, 2.808, 18.183], [3.644, 1.249, 22.064], [1.886, 8.887, 24.074], [3.608, 1.702, 20.078], [3.483, 1.058, 15.526], [7.134, 1.249, 22.065], [0.138, 3.969, 22.251], [5.383, 8.89, 24.08], [1.89, 5.083, 22.54], [8.886, 6.446, 24.02], [5.389, 3.644, 24.066], [1.908, 9.822, 16.669], [-0.002, 1.493, 12.344], [9.111, 7.11, 15.226], [2.973, 5.987, 18.285], [8.971, 9.094, 17.754], [2.281, 2.326, 17.223], [8.889, 5.351, 20.355], [7.137, 6.157, 16.17], [4.873, 7.156, 10.048], [3.376, 5.694, 16.804], [4.949, 2.497, 16.848], [3.648, 3.478, 18.977], [8.863, 4.586, 16.47], [7.168, 2.742, 18.196], [0.786, 6.374, 13.192], [3.778, 9.081, 15.681], [0.233, 5.282, 15.187], [0.367, 1.105, 16.14], [4.184, 1.659, 13.218], [3.855, 0.74, 18.17], [9.777, 8.466, 12.891], [3.617, 1.69, 16.91]]}, "notes_on_the_results": {"known_limit": "Where our DFT code holds a lanthanide's 4f shell in the core, it uses pslibrary's PAW files with an added f projector. That projector was set by agreement with VASP, so a repeat in VASP isn't wholly independent. "}, "run_times": ["melt and quench of 2 cells with the learned potential PET-MAD, 64 runs (166 atoms): 2,110 to 5,185 s each on 4 vCPUs (AMD EPYC, Intel Xeon).", "r²SCAN relaxation in our DFT code, 127 runs (166 atoms): 153 to 1,042 s each on 16 vCPUs (AMD EPYC, Intel Xeon).", "HSE06 single point in our DFT code, 4 runs (166 atoms): 473 to 722 s each on 16 vCPUs (AMD EPYC)."]}